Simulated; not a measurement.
{"formula": "Cu3AuS2", "space_group": "P1", "property": "lattice thermal conductivity", "of": {"temperature_K": 300}, "method": {"name": "the phonons' Boltzmann equation with three-phonon, four-phonon and isotope scattering, and wave-like tunnelling between branches, on forces from r²SCAN", "program": "The DFT code, phono3py 4.13 and FourPhonon 1.3, with our own scripts for the force constants", "known_error": "In our tests near 300 K, some in PBEsol, crystals that were too anharmonic for this method or had imaginary modes came out at 0.3 to 4 times the measured value."}, "notes": ["Cu and Au are ordered here on sites with like surroundings, over which a real sample may mix them at random. The conductivity is the ordered model's. Scattering by disorder is left out, so the disordered alloy's may be several times lower, above all where it mixes unlike masses.", "An element's sites are numbered in the order in which the structure lists them.", "Wavevectors q are in the reciprocal axes of the conventional cell.", "The values leave out spin–orbit coupling.", "The remaining notes are on the crystal's structure and ground state.", "r²SCAN puts Cu's and Ag's filled d levels too high, so such a compound's gap is typically 0.6 to 1.1 eV too narrow, and can close."], "caution": "Some of these results are doubtful; see the notes after them.", "structure": {"cell": {"a": 4.015, "b": 4.547, "c": 5.902, "alpha": 86.36, "beta": 88.67, "gamma": 77.95}, "sites": [["Cu", "1a", 0, 0, 0], ["Cu", "1a", 0.2867, 0.4772, 0.5858], ["Cu", "1a", 0.5649, 0.4271, 0.1937], ["Au", "1a", 0.7389, 0.9255, 0.5813], ["S", "1a", 0.4462, 0.1893, 0.8871], ["S", "1a", 0.992, 0.6392, 0.2781]], "relaxed_in": "r²SCAN", "starting_structure": "a calculated one from the Alexandria database"}, "values": {"conductivity_W_per_m_K": null}, "ground_state": {"method": "r²SCAN", "program": "dft", "energy_above_hull_meV_per_atom": 48, "magnetic_order": "none"}, "notes_on_the_results": {"notes": ["The conductivity isn't settled, since at 300 K the calculated widths of its phonons are on average 17.8% of their frequencies, counting none as over 100%, and we trust this perturbation theory only up to 8%. Without four-phonon scattering, whose calculated rates are unsure once they are so high, the mean width would be 5.5%. The fitted force constants give no imaginary phonon.", "The solution itself came to 0.47 W/(m K), as a mean over directions. That and the figures below may be far off, and count as no values. In our tests, crystals that were too anharmonic mostly came out at 0.4 to 0.9 times their measured conductivities, but CuI at 4 times. The force constants were fitted to the forces in 296 randomly displaced supercells, with Born charges found by perturbation theory with r²SCAN.", "By direction, the solution came to 0.45 W/(m K) along a, 0.33 along b and 0.62 along c, and its principal values are 0.31, 0.50 and 0.62. The lowest lies 20° from b.", "The heat capacity is 2.19 MJ/(m³ K). In displacements as large as classical thermal motion's, the cubic forces are 26% of the harmonic ones. The strongest bonds set that figure, which says little of a loosely held atom. Over all the modes, most of which carry little heat, the phonons' widths are on average 17.8% of their frequencies, and would be 5.5% without four-phonon scattering. Four-phonon collisions make 43% of the scattering of those that carry the heat.", "Half of the heat is carried by phonons below 59 cm⁻¹, and nine tenths below 266, in a spectrum that reaches 402 and whose widest gap runs from 202 to 259. Half is carried by free paths of over 0.95 nm, in modes that hold 3.3% of the heat capacity. Half is carried by phonons that are faster than 1.3 km/s, and half by those that live longer than 0.76 ps. These medians follow whichever modes still carry the heat, so more scattering can raise them. Those figures are of the mean over directions. In the worst one, half of the heat is carried by modes that hold 1.6% of the heat capacity, and the carriers' velocities have a median component that way of 0.82 km/s, and their lifetimes a median of 0.78 ps. In the best, those are 2.7%, 1.0 km/s and 0.72 ps.", "By frequency, in steps of 50 cm⁻¹ from zero, the shares of the heat are 46, 21, 13, 9, 0, 5 and 2%, with 3% above 350. By branch, counted from the lowest at each wavevector, the first 6 carry 22, 20, 4, 3, 8 and 6%, and the other 12 together 37%.", "These are the 8 modes with the largest shares of the heat on this mesh of 2,145 wavevectors, each with its number of equivalent wavevectors, its frequency, speed and lifetime, and their joint share: branch 1 at q = (0, 0, 1/11), ×2, 8 cm⁻¹, 1.5 km/s, 39 ps, 2.1%; branch 2 at q = (1/15, 1/13, 0), ×2, 11 cm⁻¹, 1.6 km/s, 28 ps, 1.8%; branch 2 at q = (1/15, 0, 0), ×2, 12 cm⁻¹, 2.4 km/s, 11 ps, 1.6%; branch 2 at q = (0, 1/13, 0), ×2, 13 cm⁻¹, 2.4 km/s, 9.0 ps, 1.4%; branch 1 at q = (1/15, 1/13, 0), ×2, 9 cm⁻¹, 1.4 km/s, 24 ps, 1.3%; branch 2 at q = (0, 0, 1/11), ×2, 13 cm⁻¹, 2.4 km/s, 8.5 ps, 1.2%; branch 1 at q = (1/15, 0, 0), ×2, 9 cm⁻¹, 1.8 km/s, 12 ps, 0.9%; branch 1 at q = (1/15, 0, −1/11), ×2, 12 cm⁻¹, 1.9 km/s, 12 ps, 0.9%. The modes nearest Γ also stand for the longer waves that the mesh misses, so their shares, and those of the lowest frequencies, depend on the mesh. The four-phonon rates are sampled at random, so the lifetime and share of a mode that is scattered mostly that way can be far off.", "It would be 100% higher without four-phonon scattering, the same with one isotope of each element, and the same by relaxation times, which treat every collision as resisting the flow. The rise without four-phonon scattering is more than those collisions' share suggests, partly since it rests on modes with little other scattering, which are sampled coarsely. Tunnelling between modes gives 45% of it, or 0.22 W/(m K), which is left out of the shares of the heat above. Our own correction for the longest sound waves, which phono3py's mesh samples poorly, gives 5% of the conductivity. In grains of 100 nm, whose walls scatter every phonon, it is 0.46 W/(m K), or 98% as much. That includes 0.22 W/(m K) of tunnelling, which was calculated again with the walls' scattering added to the modes' widths. Of the heat in those grains, tunnelling aside, half is carried below 63 cm⁻¹ and nine tenths below 273, and the lowest three branches carry 43%. With tunnelling, the conductivity within such a grain is 0.44 W/(m K) along a, 0.32 along b and 0.60 along c. Tunnelling isn't calculated again for the mean values without four-phonon scattering and with one isotope of each element, but is held at 0.22 W/(m K).", "By the fitted force constants, the lowest optical mode at Γ is 40 cm⁻¹, with 62% of its kinetic energy on Cu (43% on Cu3 and 12% on Cu2) and 36% on Au; and the lowest mode of the waves that double the cell, at q = (0, 1/2, 0), is 22 cm⁻¹, with 82% of its kinetic energy on Cu (34% on Cu2 and 34% on Cu3) and 10% on S. Under 40 cm⁻¹ the fit can be off by tens of cm⁻¹, and can hide a weak instability. A mode can be low because its atoms are heavy, so these shares needn't show which atom is held most loosely.", "At 300 K its phonons are strongly damped. Heat then also shifts their frequencies, which is left out, and can change the value by a third or more.", "A separate calculation of its harmonic spectrum, by frozen waves, found no imaginary mode at its own wavevectors."]}, "run_times": {"this_property": ["Drawing of randomly displaced supercells: 2 s on 4 vCPUs (AMD EPYC).", "r²SCAN single point, 296 runs: from 11 s (18 atoms, 18 k-points) to 40 s (30 atoms, 18 k-points) on 4 vCPUs, summing to 1.7 h.", "r²SCAN single point, 4 runs: from 10 s (18 atoms, 60 k-points) to 23 s (30 atoms, 40 k-points) on 16 vCPUs (AMD EPYC), summing to 66 s.", "r²SCAN DFPT permittivity and Born charges with their ground state (6 atoms, 224 k-points, further k-points of its own for the field's response): 64 s on 16 vCPUs (AMD EPYC).", "phono3py and FourPhonon, phonon Boltzmann transport with three-phonon scattering and randomly sampled four-phonon processes, after a fit of force constants to given forces (6 atoms, 2,145 three-phonon q-points): 7.3 min on 16 vCPUs (Intel Xeon).", "Together these used 9.3 vCPU-hours."]}}